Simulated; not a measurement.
{"formula": "K3NaHg2F9", "space_group": "P-3m1", "property": "magnetic ground state among collinear orders", "method": {"name": "r²SCAN", "program": "dft", "known_error": "On oxides and halides that come out as metals without a U in our tests, it told rightly whether a magnet has a net moment or is an antiferromagnet in 25 of 44, and gave moments to 32 of 38 that have no magnetic order. Its competing phases and elements may have used any of our builds. Put on one zero, their energies agreed within 0.13 meV per atom in nine of ten, but about one magnetic run in fifty ended in another state."}, "notes": ["The moments are spins alone, and a site's is that within a sphere whose radius is about 0.4 of its atom's shortest bond.", "A label such as F1 counts that element's sites, in the structure's order.", "The values with spin–orbit coupling rest on a further run, with no atom moved and the spins started along c. All the others leave it out.", "Without a U, r²SCAN can turn an insulating oxide or halide with moments into a metal.", "r²SCAN can give a metal moments that are too large, or that the real one lacks, and can choose the wrong order."], "caution": "Some of these results are doubtful; see the notes after them.", "structure": {"cell": {"a": 6.181, "c": 7.667}, "sites": [["K", "1a", 0, 0, 0], ["K", "2d", "1/3", "2/3", 0.3637], ["Na", "1b", 0, 0, 0.5], ["Hg", "2d", "1/3", "2/3", 0.8274], ["F", "3e", 0.5, 0, 0], ["F", "6i", 0.1661, 0.8339, 0.6669]], "relaxed_in": "r²SCAN", "starting_structure": "a calculated one from the Alexandria database"}, "values": {"magnetic_order": "ferromagnetic", "kind_of_order_is_decided_in_this_method": false, "net_moment_μB_per_formula_unit": 1.0, "magnetisation_T": 0.046, "site_moments_μB": {"Hg": 0.18, "F1": 0.11, "F2": 0.06}, "spin_polarisation_at_fermi_level_percent": -100, "whole_band_gap_of_the_insulating_spin_eV": 3.06, "with_spin_orbit": {"sizes_of_spin_moments_μB": {"Hg": 0.18}, "net_spin_moment_μB_per_formula_unit": 0.97}, "without_it_on_the_same_k_points": {"sizes_of_spin_moments_μB": {"Hg": 0.18}, "net_spin_moment_μB_per_formula_unit": 1.0}, "list_of_orders": [{"order": "parallel spins", "energy_meV_per_magnetic_atom": 0}, {"order": "spins opposed in all of the Hg–Hg pairs at 6.16 Å", "energy_meV_per_magnetic_atom": 0.8}, {"order": "no moments", "energy_meV_per_magnetic_atom": 40}]}, "ground_state": {"method": "r²SCAN", "program": "dft", "energy_above_hull_meV_per_atom": 28}, "notes_on_the_results": {"notes": ["By their coarse meshes of k-points, the list's energies can be several meV off.", "The polarisation is averaged over about 0.1 eV, and is negative since it favours the minority spin.", "The magnetic order is undecided, since the lowest states are too close to rank with confidence. One of them has opposed spins and no net moment, and the values are for another. The pairs that F bridges at over 140° are Hg–F–Hg at 4.44 Å (180°).", "This is the lowest state found from nine collinear starts. The list's distances and energies, per Hg, are from rougher runs with fewer k-points, on the structure relaxed from parallel spins. With the full k-points, and relaxed only where that promised a gain, the best other state lies 1.6 meV per Hg higher.", "The Hg ions lie on a symmetry axis and, by a rough count from the net moment, may have their d level partly filled, and no run started from a Jahn–Teller distortion that alternates from ion to ion. So r²SCAN could have missed a gap that needs such a distortion, or an order of the orbitals or charges.", "The ground state's Fermi level lies about 0.2 eV below a gap of about 2.6 eV, with 1 hole between them for every 15 atoms. It is a half-metal, with its gap in the majority spin."]}}